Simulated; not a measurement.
{"formula": "Yb", "space_group": "Fm-3m", "property": "sound speeds, the Debye temperature, and rough estimates of the thermal conductivity", "method": {"name": "Christoffel's equation for sound, starting from the crystal as relaxed in PBEsol", "program": "dft", "run_in": "PBEsol", "by_quantity": ["Debye temperature, longitudinal speed of sound, transverse speed of sound: PBEsol, from the elastic constants"], "in_general": "The elastic constants, from strained cells in the ground state's own method, give the speeds and the Debye temperature. Cahill's model gives the conductivity of a glass, and Slack's formula a rough one for the crystal, with no scattering calculated and the anharmonicity guessed from Poisson's ratio. In our test on 51 measured crystals, with r²SCAN's elastic constants, Slack's was typically off by a factor of 2.6, either way. The ground state's own program gives the stresses. Our own scripts fit the elastic constants to them, and apply the published formulas."}, "values": {"longitudinal_sound_speed_of_a_polycrystal_in_km/s": 2.04, "shear_sound_speed_of_a_polycrystal_in_km/s": 1.14, "Debye_mean_of_the_sound_speeds_in_km/s": 1.11, "highest_sound_speed_in_any_direction_in_km/s": 2.59, "lowest_sound_speed_in_any_direction_in_km/s": 0.51, "acoustic_impedance_of_a_polycrystal_in_MRayl": 18.0, "Debye_temperature_from_the_elastic_constants_in_K": 103, "least_lattice_thermal_conductivity_at_300_K_by_Cahill's_model_in_W/(m_K)": 0.23, "lattice_thermal_conductivity_at_300_K_by_Slack's_formula_in_W/(m_K)": null}, "structure": {"cell": {"a": 5.07}, "sites": [["Yb", "4a", 0, 0, 0]], "relaxed_in": "PBEsol", "starting_structure": "a measured one from the Crystallography Open Database"}, "notes_on_the_results": {"notes": ["Sound, from the elastic constants by the DFT code's PBEsol: in a polycrystal 2.04 km/s lengthwise and 1.14 in shear, from a bulk modulus of 21.5 GPa, a shear modulus of 11.5 GPa and a density of 8.82 g/cm³. Its acoustic impedance is 18.0 MRayl.", "The three waves' speeds in km/s are 1.79, 1.79 and 1.67 along a. Over all directions they range from 0.51 to 2.59.", "Debye temperature: 103 K, from a mean speed of 1.11 km/s, which is over the single crystal's directions and weights the slowest waves most.", "Cahill's model gives 0.23 W/(m K) at 300 K for the conductivity that its lattice would have as a glass, which is roughly the least that it could have.", "In PBEsol it is a metal, whose electrons carry and scatter heat, so Slack's estimate is left out."]}, "run_times": {"this_calculation": ["PBEsol relaxation in a fixed cell for the elastic constants, 2 runs (1 atom, 23×23×23 k-mesh, 1 step): 15 to 17 s each on 4 vCPUs (AMD EPYC)."]}}